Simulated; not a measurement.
{"formula": "Cs3Mg2SnCl9", "space_group": "P-3m1", "property": "band gap", "method": {"name": "HSE06, without phonons or spin–orbit coupling, but for the values that name the coupling", "program": "dft", "known_error": "In our tests on 31 oxides and halides of Zn, Cd, Ga, In, Ge, Sn or Sb, HSE06's gap was nearly always narrower than the measured one, by 0.55 eV on average."}, "notes": ["The change that spin–orbit coupling makes to the gap is from HSE06 made self-consistent with it."], "structure": {"cell": {"a": 7.333, "c": 9.043}, "sites": [["Cs", "1a", 0, 0, 0], ["Cs", "2d", "1/3", "2/3", 0.3336], ["Mg", "2d", "1/3", "2/3", 0.8475], ["Sn", "1b", 0, 0, 0.5], ["Cl", "3e", 0.5, 0, 0], ["Cl", "6i", 0.1756, 0.8244, 0.6826]], "relaxed_in": "r²SCAN+rVV10", "starting_structure": "a calculated one from the Alexandria database"}, "values": {"band_gap_eV": 4.0, "gap_type": "indirect", "valence_top_at": "H", "conduction_bottom_at": "A", "least_direct_gap_eV": 4.45, "least_direct_gap_at": "M", "band_gap_with_spin_orbit_eV": 3.93, "least_direct_gap_with_spin_orbit_eV": 4.39}, "ground_state": {"method": "r²SCAN+rVV10", "program": "dft", "energy_above_hull_meV_per_atom": 19, "band_gap_eV": 3.54, "band_gap_with_spin_orbit_eV": 3.46, "magnetic_order": "none"}, "run_times": {"this_property": ["HSE06 single point with band energies, 2 runs (15 atoms, 18 k-points): 19 s (bands at 1 k-point) and 37 s (bands at 2 k-points) on 16 vCPUs (Intel Xeon).", "HSE06+SOC single point with band energies (15 atoms, 18 k-points, bands at 1 k-point): 63 s on 32 vCPUs (Intel Xeon).", "Together these used 49 vCPU-minutes."]}}